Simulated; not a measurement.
{"step": "Ta((CH3)3CN)(N(CH3)2)(NH2)* → Ta((CH3)3CN)(HN(CH3)2)(NH)*", "face": "ε-TaN(10-11)", "about": "Part of a network of reactions for the thermal atomic layer deposition of TaN on itself. The slab was cut from the crystal at rev-vdW-DF2's lattice (a = 5.210, c = 2.913 Å), and is 9.2 Å thick, with its lowest 58% of atoms held and N outermost. In rev-vdW-DF2 it had the lowest surface energy of 12 endings with the film's own formula, of 4 low-index faces that aren't polar, each in its smallest cell. In rev-vdW-DF2's tests of this slab with Cl, CO and an adatom, a finer k-mesh than the energies' moved an energy of adsorption by up to 0.02 eV (0.7%), a wider cell (where the site was the same) by 0.006 eV (0.3%), and more held layers by 0.03 eV (1.1%), where the percentages are of those energies' mean size. Vibrations are taken on a rigid slab, so by the reduced mass the stretch of a bond to one of its N, other than H's, can be a quarter or more too low. The film is taken to be this form of the crystal, though it may grow in another, or be amorphous.", "method": "Plane-wave PAW DFT in our DFT code. rev-vdW-DF2 made the structures and vibrations, from starts that learned potentials proposed, and r²SCAN+rVV10, optB88-vdW and RPBE are single points on those structures. optB88-vdW is close kin to rev-vdW-DF2, so their agreement shows little, and RPBE has no dispersion, so it binds large fragments too weakly. A star marks what is adsorbed. Each fragment is alone in its cell on a clean face, where a film that grows is crowded and rough. Energies are electronic, with no zero-point energy unless they say so. The slab is Ta84N84, with its lowest 98 atoms held, in a cell of 1.96 nm² by 27.5 Å, with a dipole correction. Its k-mesh is 2×2 shifted for structures and 2×2 shifted for energies, which are extrapolated from a Gaussian smearing of 0.2 eV. Each energy had a search for lower electronic states. rev-vdW-DF2's also tested for a magnet, and the other methods have spin only where it found one. Wavenumbers are with the slab held still, so by the reduced mass the stretch of a bond to one of its atoms is too low, by up to about half where that atom is much the lighter. Reactants and products are each at their lowest found, and apart, from runs that aren't among those timed here. Atoms count as bonded within 1.22 times the sum of their covalent radii plus 0.1 Å, and hollows of different stacking aren't told apart.", "search": "The learned potential PET-MAD began 18 scans and 40 guesses with the bonds half made, and refined the lowest, which it also tried at 24 other places. Another learned potential climbed from 32 copies of the lowest tops. DFT tried 2 of the lowest paths, and a lower one may exist. Moves between sites and conformers are taken to be faster than the step. One calculator jumped between all these structures, which is the likely cause of any warning on its trajectory's energy.", "known_errors": ["Against 15 barriers of small molecules on Ru, Rh, Ir and NiAl, derived from measurements (three are those of functionals that match molecular beams, one of them RPBE), the mean absolute error was 0.41 eV (46% of the mean size) in rev-vdW-DF2, 0.50 (55%) in r²SCAN+rVV10, 0.35 (39%) in optB88-vdW and 0.16 (18%) in RPBE. On average rev-vdW-DF2 put the 7 from the gas 0.56 eV (77%) too low, the 5 splittings on the surface 0.29 eV (31%) too low and the 3 recombinations 0.28 eV (22%) too high. In rev-vdW-DF2, 29 differences between them of over 0.2 eV (0.87 on average) were 58% off, and 86% had the right sign. So rev-vdW-DF2 missed our pass mark (0.2 eV and 25%, with differences under 50% off and 85% right in sign). RPBE met it. Trends between faces are barely tested. No measured case had a halogen, a precursor or a large ligand, or was on Mo or a silicide.", "In all 26 whole reactions that were checked against tabulated enthalpies (of metal halides, carbonyls and RuO₄), all four methods put the way from the gaseous precursor to the film too far uphill, by a mean 1.6 to 1.9 eV a molecule (47% to 57% of the mean size). Their spread doesn't show this error, and how it's shared among the steps is unknown.", "A random 162 steps were searched again on PET-MAD alone, about three times as hard and from another seed. In rev-vdW-DF2 its top was over 0.1 eV lower (about 14% of a typical barrier) in 24, and that much higher in 11. Only 10 of the lower ones were converged saddles that lead to the products, and those were at most 0.5 eV lower.", "As a test of the program alone, VASP made r²SCAN+rVV10 single points on the same structures for 1099 steps of smaller fragments without spin. Its barriers differed from our DFT code's by a mean 0.004 eV (0.6% of their mean size), and by at most 0.03."], "outcome": "The top is a saddle that was converged on DFT's forces, with a negative curvature along its mode. DFT relaxations from its two sides gave the structures before and after it. Those could stop at 0.05 eV/Å, so either may be a shelf and no true minimum.", "top_above_the_reactants_eV": {"rev-vdW-DF2": 1.41, "r²SCAN+rVV10": 1.62, "optB88-vdW": 1.55, "RPBE": 1.53, "range": "0.21 eV, 14% of their mean size (0.21 eV without RPBE)"}, "reaction_energy_eV": {"rev-vdW-DF2": 0.09, "r²SCAN+rVV10": 0.13, "optB88-vdW": 0.13, "RPBE": 0.04, "range": "0.09 eV, of values near zero (0.04 eV without RPBE)", "signs": "agree"}, "rates": {"about": "By transition-state theory, at kT/h over the highest in free energy of the top and the two sides, with no tunnelling, diffusion or count of equivalent paths. Where two fragments meet, a constant is per site, and is to be multiplied by both coverages. The adsorbate's atoms vibrate harmonically on a rigid slab, with imaginary modes and those under 50 cm⁻¹ raised to that, which understates the entropy of what is loosely bound.", "°C": [200, 300, 400], "forward": {"rev-vdW-DF2_zero_point_change_to_the_top_eV": -0.12, "rev-vdW-DF2_prefactor_over_the_top_at_300_°C_per_s": "6.2e+12", "log10_rate_constant_per_s": {"rev-vdW-DF2": [-0.9, 1.5, 3.2], "r²SCAN+rVV10": [-3.2, -0.4, 1.6], "optB88-vdW": [-2.4, 0.3, 2.1], "RPBE": [-2.2, 0.4, 2.3], "range": [2.3, 1.9, 1.6], "range_without_RPBE": [2.3, 1.9, 1.6]}}, "backward": {"rev-vdW-DF2_zero_point_change_to_the_top_eV": -0.16, "rev-vdW-DF2_prefactor_over_the_top_at_300_°C_per_s": "3.0e+12", "log10_rate_constant_per_s": {"rev-vdW-DF2": [0.0, 2.2, 3.8], "r²SCAN+rVV10": [-1.8, 0.8, 2.5], "optB88-vdW": [-1.0, 1.4, 3.0], "RPBE": [-1.8, 0.7, 2.5], "range": [1.8, 1.5, 1.3], "range_without_RPBE": [1.8, 1.4, 1.3]}}}, "in_rev-vdW-DF2": {"apart": {"Ta((CH3)3CN)(N(CH3)2)(NH2)*": "Ta to 1 N and 4 Ta; N to 1 Ta (×2)", "Ta((CH3)3CN)(HN(CH3)2)(NH)*": "Ta to 1 N and 4 Ta; N to 1 Ta; N to 2 Ta"}, "along_the_path": {"before": {"eV_against_the_top_on_the_structures_mesh": -0.48, "parting_N25–H27_Å": 1.03, "forming_N20–H27_Å": 2.17, "bonded": "Ta to 2 N and 4 Ta; N to 1 Ta; N to 2 Ta"}, "top": {"eV_against_the_top_on_the_structures_mesh": 0.0, "parting_N25–H27_Å": 1.29, "forming_N20–H27_Å": 1.35, "bonded": "Ta to 2 N and 4 Ta; N to 1 Ta; N to 2 Ta"}, "after": {"eV_against_the_top_on_the_structures_mesh": -0.72, "parting_N25–H27_Å": 2.44, "forming_N20–H27_Å": 1.04, "bonded": "Ta to 2 N and 4 Ta; N to 1 Ta; N to 2 Ta"}}, "at_the_top": {"bonds_to_the_slab_Å": {"Ta1–N(s)": [2.05, 2.05], "Ta1–Ta(s)": [2.83, 2.96, 3.27, 3.33], "N15–Ta(s)": [2.09], "N25–Ta(s)": [2.13, 2.29]}, "own_bonds_Å": {"C2–C6": 1.53, "C6–C7": 1.53, "C6–C11": 1.54, "Ta1–N15": 2.0, "C6–N15": 1.49, "Ta1–N20": 2.15, "C16–N20": 1.46, "N20–C21": 1.47, "Ta1–N25": 2.43, "Ta1–H27": 2.17, "N20–H27": 1.35, "N25–H27": 1.29}, "bader_charge_e": -0.17, "bader_charges_e": {"Ta1": 2.0, "C2": 0.02, "C6": 0.34, "C7": 0.0, "C11": 0.02, "N15": -1.33, "C16": 0.33, "N20": -1.16, "C21": 0.31, "N25": -1.43}, "work_function_eV": {"clean": 4.27, "with_it": 3.56}, "d_band_centre_of_the_bonded_atoms_when_clean_eV": 0.92, "largest_move_of_a_slab_atom_Å": 0.2, "wavenumbers_cm-1": "1305i 43 50 75 77 105 123 135 147 157 178 196 202 222 232 237 256 264 287 297 312 355 368 378 420 474 490 507 566 584 703 776 826 893 901 906 916 928 1004 1012 1032 1068 1115 1128 1147 1196 1208 1224 1330 1341 1368 1390 1411 1416 1416 1418 1421 1431 1436 1441 1445 1455 1461 1476 1533 2880 2892 2894 2933 2936 2943 2949 2952 2961 2997 3002 3008 3012 3017 3037 3209", "structure_Å": "Ta1 0.00 0.00 1.06; C2 3.16 -0.77 2.78; H3 2.29 -1.43 2.94; H4 3.70 -1.14 1.89; H5 3.83 -0.85 3.64; C6 2.72 0.69 2.55; C7 3.95 1.59 2.40; H8 4.55 1.56 3.32; H9 4.60 1.25 1.57; H10 3.64 2.63 2.21; C11 1.92 1.19 3.77; H12 2.56 1.20 4.66; H13 1.06 0.54 3.97; H14 1.56 2.21 3.59; N15 1.84 0.72 1.35; C16 -1.61 1.73 3.33; H17 -0.90 2.02 4.13; H18 -1.58 2.50 2.54; H19 -2.63 1.70 3.75; N20 -1.25 0.43 2.75; C21 -1.32 -0.66 3.73; H22 -0.65 -0.49 4.59; H23 -1.03 -1.62 3.27; H24 -2.35 -0.77 4.12; N25 -2.31 -0.68 0.69; H26 -2.44 -1.66 1.00; H27 -2.05 0.01 1.76; Ta(s) -1.20 -1.08 -1.27; Ta(s) 2.09 -1.61 -0.87; Ta(s) -1.60 2.21 -0.85; N(s) -0.13 0.78 -0.84; Ta(s) 1.82 1.80 -0.43; N(s) 0.29 -1.84 0.18; Ta(s) -3.94 -0.02 -0.51"}}, "run_times": ["a search for a fragment's poses with the learned potential PET-MAD (195 atoms): 1,623 s on 16 vCPUs (AMD EPYC).", "a search for a step's saddles with the learned potential PET-MAD (195 atoms): 1,690 s on 16 vCPUs (Intel Xeon).", "rev-vdW-DF2 search for a saddle and its ends in our DFT code, with the learned potential PET-MAD choosing the steps (195 atoms): 10,406 s on 16 vCPUs (Intel Xeon).", "rev-vdW-DF2 relaxation of a slab in our DFT code (168 atoms): 202 s on 16 vCPUs (Intel Xeon).", "a run of our DFT code that needed more memory, 2 runs (168 to 195 atoms): 312 to 531 s each on 16 vCPUs (AMD EPYC, Intel Xeon).", "rev-vdW-DF2 single point on a slab in our DFT code, with a search for lower electronic states, 2 runs (168 to 195 atoms): 657 to 890 s each on 32 vCPUs (AMD EPYC).", "r²SCAN+rVV10 single point on a slab in our DFT code, with a search for lower electronic states, 2 runs (168 to 195 atoms): 779 to 1,000 s each on 16 vCPUs (Intel Xeon).", "optB88-vdW single point on a slab in our DFT code, with a search for lower electronic states, 2 runs (168 to 195 atoms): 225 to 496 s each on 16 vCPUs (AMD EPYC, Intel Xeon).", "RPBE single point on a slab in our DFT code, with a search for lower electronic states, 2 runs (168 to 195 atoms): 431 to 572 s each on 16 vCPUs (Intel Xeon).", "rev-vdW-DF2 single point on a slab in our DFT code, with a search for lower electronic states (168 atoms): 192 s on 16 vCPUs (AMD EPYC).", "searches for saddles and their ends with a learned potential, and not DFT (195 atoms): 43 s on one shared H100.", "rev-vdW-DF2 force constants of an adsorbate by finite differences in our DFT code, 5 runs (195 atoms): 2,615 to 6,869 s each on 16 vCPUs (AMD EPYC, Intel Xeon)."]}